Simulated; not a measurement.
{"formula": "RbKFe4S6", "space_group": "Amm2", "property": "altermagnetism and spin splitting", "method": {"name": "r²SCAN", "program": "dft", "known_error": "Its classing of a given order agreed with a second analysis for all 137 antiferromagnets in our tests, so it is as sure as the calculated order and structure."}, "notes": ["These values belong to the calculated collinear order, which may well not be the real one, and another order would have others.", "The remaining notes are on the crystal's structure and ground state.", "r²SCAN can choose the wrong magnetic order, or give one to a crystal that really has none."], "caution": "The crystal's structure or ground state is in some doubt; see the notes after the results.", "structure": {"cell": {"a": 5.479, "b": 9.154, "c": 11.313}, "sites": [["Rb", "2a", 0, 0, 0], ["K", "2b", 0.5, 0, 0.3416], ["Fe", "8f", 0.2499, 0.1459, 0.6697], ["S", "2a", 0, 0, 0.5551], ["S", "2b", 0.5, 0, 0.7846], ["S", "4d", 0, 0.2211, 0.2787], ["S", "4e", 0.5, 0.2269, 0.0567]], "relaxed_in": "r²SCAN", "starting_structure": "a calculated one from the Materials Project"}, "values": {"is_altermagnet": false, "largest_spin_moment_within_a_sphere_μB": 3.08, "best_other_order_less_best_altermagnet_meV_per_magnetic_atom": -0.8}, "ground_state": {"method": "r²SCAN", "program": "dft", "energy_above_hull_meV_per_atom": 1, "magnetic_order": "antiferromagnetic"}, "notes_on_the_results": {"notes": ["In the calculated order, spins are parallel out to 2.67 Å, and opposed in all of the Fe–Fe pairs at 2.74 Å and in all at 3.83 Å. The real crystal's pattern can be another.", "It isn't an altermagnet, since a translation takes one spin's atoms to the other's, which makes the two spins' bands the same at every k-point. Of the orders that were searched, the best altermagnet lies 0.8 meV per Fe higher. The two oppose about the same shares of the near pairs of spins, so a list of orders by those shares may show them as one.", "The remaining notes are on the crystal's structure and ground state.", "Without a U, the gap in r²SCAN of a compound with moments on an open d shell can be several times too narrow."]}}